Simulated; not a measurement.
{"formula": "CsGd2Ag3Se5", "space_group": "Cmcm", "property": "a calculation that gave no result", "of": {"calculation": "the electrons' response", "settings": {"functional": "hse06"}}, "method": {"name": "the electrons' response in HSE06, for the crystal as relaxed in r²SCAN+rVV10", "program": "dft"}, "notes": ["The remaining notes are on the crystal's structure and ground state.", "The gap in r²SCAN+rVV10 is typically 20 to 30% too narrow, by our tests.", "r²SCAN+rVV10 can choose the wrong magnetic order, or give one to a crystal that really has none."], "structure": {"cell": {"a": 4.292, "b": 15.385, "c": 17.515}, "sites": [["Cs", "4c", 0, 0.0611, 0.25], ["Ag", "4c", 0, 0.3437, 0.25], ["Ag", "8f", 0, 0.4174, 0.5396], ["Gd", "8f", 0, 0.1929, 0.5952], ["Se", "4c", 0, 0.7468, 0.25], ["Se", "8f", 0, 0.1797, 0.07], ["Se", "8f", 0, 0.4326, 0.1171]], "relaxed_in": "r²SCAN+rVV10", "starting_structure": "a measured one from the Crystallography Open Database"}, "ground_state": {"method": "r²SCAN+rVV10", "program": "dft", "energy_above_hull_meV_per_atom": 0, "magnetic_order": "antiferromagnetic"}, "notes_on_the_results": {"notes": ["It was stopped before it finished."]}, "run_times": {"this_calculation": ["HSE06 single point (44 atoms, 6 k-points, spin-polarised): 9.3 min on 16 vCPUs (Intel Xeon).", "HSE06 DFPT permittivity and Born charges with their ground state, unfinished (44 atoms, 6 k-points, spin-polarised): 10 h on 32 vCPUs (Intel Xeon).", "Together these used 323 vCPU-hours."]}}